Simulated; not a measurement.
{"formula": "Na2FeTcF8", "space_group": "Cmmm", "property": "magnetic ground state among collinear orders", "method": {"name": "r²SCAN+U (U = 2.5 eV on Fe)", "program": "dft", "known_error": "On oxides and halides with a U in our tests, it told rightly whether a magnet has a net moment or is an antiferromagnet in 158 of 184, missed measured ordered moments by 0.3 μB on average, and gave an order to 10 of 11 that really have none. Its competing phases and elements may have used any of our builds. Put on one zero, their energies agreed within 0.13 meV per atom in nine of ten, but about one magnetic run in fifty ended in another state."}, "notes": ["The moments are spins alone, and a site's is that within a sphere whose radius is about 0.4 of its atom's shortest bond. That holds only a third to three quarters of a 4d or 5d ion's spin.", "A label such as F1 counts that element's sites, in the structure's order."], "caution": "Some of these results are doubtful; see the notes after them.", "structure": {"cell": {"a": 6.83, "b": 7.163, "c": 6.672}, "sites": [["Na", "4k", 0, 0, 0.2412], ["Fe", "2b", 0.5, 0, 0], ["Tc", "2c", 0.5, 0, 0.5], ["F", "4g", 0.2235, 0, 0], ["F", "4h", 0.2171, 0, 0.5], ["F", "8n", 0, 0.3209, 0.2794]], "relaxed_in": "r²SCAN+U (U = 2.5 eV on Fe)", "starting_structure": "a calculated one from the Alexandria database"}, "values": {"magnetic_order": "ferrimagnetic", "kind_of_order_is_decided_in_this_method": false, "net_moment_μB_per_formula_unit": 1.0, "magnetisation_T": 0.071, "site_moments_μB": {"Fe": 3.33, "Tc": -1.72, "F1": 0.05, "F2": -0.07, "F3": -0.04}, "list_of_orders": [{"order": "spins opposed in all of the Fe–Tc pairs at 3.32 Å and half of the Fe–Fe pairs at 4.96 Å", "energy_meV_per_magnetic_atom": -17.0}, {"order": "spins opposed in all of the Fe–Tc pairs at 3.32 Å and all of the Fe–Fe pairs at 4.96 Å", "energy_meV_per_magnetic_atom": -17.0}, {"order": "the ground state's order (spins opposed in all of the Fe–Tc pairs at 3.32 Å and none of the Fe–Fe pairs at 4.96 Å)", "energy_meV_per_magnetic_atom": -17.0}, {"order": "parallel spins", "energy_meV_per_magnetic_atom": 0}]}, "ground_state": {"method": "r²SCAN+U", "program": "dft", "energy_above_hull_meV_per_atom": 38}, "notes_on_the_results": {"notes": ["By their coarse meshes of k-points, the list's energies can be several meV off.", "The magnetic order is undecided, since the lowest states are too close to rank with confidence. One of them has opposed spins and no net moment, and the values are for another. Spins are opposed in all of the Fe–Tc pairs at 3.34 Å.", "This is the lowest state found from ten collinear starts. The list's distances and energies, per Fe or Tc atom, are from rougher runs with fewer k-points, on the structure relaxed from parallel spins. With the two compared states relaxed and with the full k-points, this state lies 18.3 meV per Fe or Tc atom below parallel spins. The list leaves out further states, from −8.8 up.", "The electrons with a U may settle in several states, and this is the lowest that a search found in this cell.", "The crystal has moments on Tc, which has no U, and in our tests on such compounds the gap in r²SCAN+U was typically a third of HSE06's."]}}